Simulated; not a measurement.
{"formula": "TiPdSn", "space_group": "F-43m", "property": "Pockels effect", "method": {"name": "r²SCAN perturbation theory for χ⁽²⁾, the Raman tensors, the Born charges and the vibrations at Γ, in a clamped cell at 0 K and at low optical frequency", "program": "The DFT code, with our own scripts for combining those by Veithen, Gonze and Ghosez's formula", "known_error": "In our tests on three crystals whose gaps in r²SCAN are under 1.5 eV, CdSe's r was 0.9 times the measured one, GaAs's 1.4 times, and CuCl's had the wrong sign."}, "notes": ["r is in Voigt's notation, with x, y and z along a, b and c. Symmetry gives the entries that aren't listed, and all change sign in the inverted crystal.", "Each largest value is over all polarisations of the light and directions of the field. The field's sense, which isn't given, is the one that makes r positive, and its parts' signs follow that.", "A field E changes the refractive index n by −n³rE/2.", "A direction in square brackets is a lattice vector's.", "The values leave out spin–orbit coupling.", "The remaining notes are on the crystal's structure and ground state.", "In an intermetallic compound, boride, carbide or silicide of a transition metal, the gap in r²SCAN can be too wide as well as too narrow."], "values": {"largest_r_pm_per_V": 1.26, "largest_n3r_pm_per_V": 127, "largest_n3r_over_the_permittivity_along_the_field_pm_per_V": 4.66, "of_the_largest_r": {"light_polarised": "along [111]", "field": "along [111]", "electrons_part_pm_per_V": 0.29, "ions_part_pm_per_V": 0.96, "clamped_permittivity_along_the_field": 27.3, "vibrations_that_give_most": [{"frequency_cm-1": 218, "part_pm_per_V": 1.1, "kinetic_energy": "68% on Ti and 32% on Pd"}, {"frequency_cm-1": 191, "part_pm_per_V": -0.14, "kinetic_energy": "56% on Sn, 29% on Pd and 15% on Ti"}]}, "r_pm_per_V": {"r41": -1.09}, "electrons_parts_pm_per_V": {"r41": -0.25}, "ions_parts_pm_per_V": {"r41": -0.84}, "refractive_index": 4.658}, "structure": {"cell": {"a": 6.17}, "sites": [["Ti", "4a", 0, 0, 0], ["Pd", "4c", 0.25, 0.25, 0.25], ["Sn", "4b", 0.5, 0.5, 0.5]], "relaxed_in": "r²SCAN", "starting_structure": "a calculated one from the Materials Project"}, "ground_state": {"method": "r²SCAN", "program": "dft", "energy_above_hull_meV_per_atom": 0, "magnetic_order": "none"}, "notes_on_the_results": {"notes": ["The electrons' response keeps r²SCAN's own gap, which is about 0.6 eV on its k-mesh, though a mesh can miss the band edges. The cell is clamped, as above its acoustic resonances, so the part that a piezoelectric strain adds is left out.", "The product n³r is largest for about the same light and field as r.", "The ratio of n³r to the clamped permittivity along the field is largest for about the same light and field as r."]}, "run_times": {"this_property": ["r²SCAN DFPT Raman tensors and χ⁽²⁾ with their ground state (3 atoms, 6×6×6 k-mesh, 9×9×9 k-mesh for the density and further k-points of its own for the field's response): 25 s on 16 vCPUs (AMD EPYC).", "r²SCAN DFPT Γ-point phonons, permittivity and Born charges with their ground state (3 atoms, 7×7×7 k-mesh, further k-points of its own for the field's response): 11 s on 4 vCPUs (Intel Xeon 6975P-C).", "Together these used 7.4 vCPU-minutes."]}}